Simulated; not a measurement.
{"formula": "NaNpO2(CO3)", "space_group": "Pmn2_1", "property": "dielectric response", "method": {"name": "r²SCAN finite displacements for the vibrations and the Born charges, by forces and Berry phases, and HSE06 perturbation theory for the electronic permittivity, at 0 K, in its magnetic order", "program": "dft", "known_error": "In our tests of this method on magnetic insulators in which HSE06 gave a value, most of them with a U, the electronic permittivity was typically 5% from the measured one (12 crystals, whose mean errors reached 10%), and the static one typically 7% (15, many measured at room temperature, whose mean errors reached 21%)."}, "notes": ["Perturbation theory here doesn't take r²SCAN with spin, so the electronic permittivity is HSE06's, on the same structure.", "The indices and the reflectance, at normal incidence, hold well below the gap and above the vibrations, and the polarisability is by Clausius and Mossotti's relation. A single permittivity is a mean over directions, and the single index and the reflectance follow from the mean electronic permittivity. The principal indices are listed lowest first, and the birefringence is their spread.", "Tensors have x along a and y in the plane of a and b, and a Born tensor is that of the atom at its site's listed position, with a row for each direction of the field. An element's sites are numbered in the structure's order.", "The listed frequencies are harmonic, at Γ and transverse, with each degenerate set given once. Stability away from Γ wasn't calculated.", "The static permittivity is for a cell that keeps its shape, so it leaves out any part from a piezoelectric strain.", "The values leave out spin–orbit coupling.", "The remaining notes are on the crystal's structure and ground state.", "A partly filled 5f shell has several states in r²SCAN, and a calculation can end in one that is up to 0.1 eV per atom above the lowest, with another gap and another ranking of the magnetic orders.", "The ground state's moments on neptunium are the spins alone, without the orbital moments that spin–orbit coupling brings. The real moments on neptunium, and their order, may be quite different, or they may vanish.", "r²SCAN puts the filled 5f levels of neptunium too high and the empty ones too low, so the real gap may be much wider than r²SCAN's, as it was by 1.5 to 2 eV in our tests of three dioxides.", "r²SCAN can choose the wrong magnetic order, or give one to a crystal that really has none."], "caution": "The crystal's structure or ground state is in some doubt; see the notes after the results.", "structure": {"cell": {"a": 4.89, "b": 4.385, "c": 10.602}, "sites": [["Na", "2a", 0, 0.2786, 0], ["Np", "2a", 0, 0.7662, 0.2551], ["C", "2a", 0, 0.85, 0.7518], ["O", "2a", 0, 0.1387, 0.7801], ["O", "2a", 0, 0.742, 0.4267], ["O", "2a", 0, 0.7802, 0.0819], ["O", "4b", 0.2322, 0.723, 0.7382]], "relaxed_in": "r²SCAN", "starting_structure": "a calculated one from the Materials Project"}, "values": {"static_permittivity": 6.7, "electronic_permittivity": 2.66, "ionic_permittivity": 4.04, "refractive_index": 1.63, "principal_refractive_indices": [1.607, 1.615, 1.673], "birefringence": 0.066, "reflectance_below_the_gap": 0.058, "electronic_polarisability_Å3_per_formula_unit": 9.68, "static_permittivity_tensor": [[9.34, 0, 0], [0, 5.75, 0], [0, 0, 5.02]], "electronic_permittivity_tensor": [[2.8, 0, 0], [0, 2.58, 0], [0, 0, 2.61]], "born_charges_e": [{"site": "Na", "mean": 1.14, "tensor": [[1.07, 0, 0], [0, 1.02, 0], [0, 0.02, 1.34]]}, {"site": "Np", "mean": 4.1, "tensor": [[3.93, 0, 0], [0, 3.55, 0.13], [0, -0.09, 4.84]]}, {"site": "C", "mean": 2.34, "tensor": [[3.89, 0, 0], [0, 2.56, 0.63], [0, 0.46, 0.58]]}, {"site": "O1", "mean": -1.61, "tensor": [[-2.3, 0, 0], [0, -2.05, -0.3], [0, -0.23, -0.49]]}, {"site": "O2", "mean": -1.33, "tensor": [[-0.78, 0, 0], [0, -0.59, 0.1], [0, 0.11, -2.61]]}, {"site": "O3", "mean": -1.37, "tensor": [[-0.58, 0, 0], [0, -0.77, -0.08], [0, 0.06, -2.75]]}, {"site": "O4", "mean": -1.64, "tensor": [[-2.62, 0.65, 0.18], [0.62, -1.86, -0.12], [0.08, -0.08, -0.45]]}], "infrared_active_frequencies_cm-1": [36, 51, 81, 126, 129, 140, 146, 160, 174, 180, 194, 197, 208, 225, 226, 228, 233, 239, 272, 316, 323, 325, 689, 690, 752, 757, 778, 785, 818, 830, 871, 1109, 1110, 1407, 1410, 1507], "permittivity_that_each_adds": [0.07, 0.0, 0.99, 0.12, 0.23, 0.06, 0.0, 0.0, 0.23, 0.0, 0.13, 0.16, 0.41, 0.4, 0.06, 0.01, 0.01, 0.05, 0.3, 0.2, 0.13, 0.0, 0.0, 0.01, 0.02, 0.04, 0.0, 0.2, 0.0, 0.0, 0.0, 0.0, 0.0, 0.0, 0.08, 0.13], "other_optical_frequencies_cm-1": [25, 90, 124, 205, 211, 284, 315, 752, 1508], "highest_polar_longitudinal_frequency_cm-1": 1616}, "ground_state": {"method": "r²SCAN", "program": "dft", "energy_above_hull_meV_per_atom": 0, "magnetic_order": "ferromagnetic", "kind_of_order_is_decided_in_this_method": false}, "notes_on_the_results": {"notes": ["Of the 4.04 that the ions add to the mean permittivity, 0.99 comes from the vibration at 81 cm⁻¹ (kinetic energy 81% Na and 14% O), 0.41 from that at 208 cm⁻¹ (82% O) and 0.40 from that at 225 cm⁻¹ (77% O and 17% Np). The polar vibrations' mean frequency, weighted by what each adds and taken over inverse squares, is 135 cm⁻¹. That leaves out those under 81 cm⁻¹, which together add only 0.07.", "The lowest optical vibration's kinetic energy is 70% Np and 21% O, and the highest one's 74% C and 26% O.", "For comparison, the crystal was relaxed again and calculated wholly in PBEsol, with a U of 4 eV on Np. Its volume there is 1.6% larger. Its gap on the k-mesh is then 3.81 eV. That gives a mean electronic permittivity of 2.82 and a static one of 7.07, with the lowest vibration at 27 cm⁻¹. That relaxation, and any run in PBEsol with phonons or Berry phases, count in this record's times, but not in its values.", "The remaining notes are on the crystal's structure and ground state.", "The magnetic order is undecided, since the lowest states are too close to rank with confidence."]}, "run_times": {"this_property": ["r²SCAN finite-difference Γ-point phonons with their ground state (16 atoms, 64 k-points, spin-polarised): 17 min on 16 vCPUs (AMD EPYC).", "r²SCAN single point with Berry-phase polarisation (16 atoms, 126 k-points, spin-polarised): 1.8 min on 4 vCPUs (AMD EPYC).", "r²SCAN single point with Berry-phase polarisation, 30 runs (16 atoms, 126 k-points, spin-polarised): 60 s to 1.9 min each on 16 vCPUs (AMD EPYC), summing to 44 min.", "HSE06 single point (16 atoms, 24 k-points, spin-polarised): 3.0 min on 16 vCPUs (AMD EPYC).", "HSE06 DFPT permittivity and Born charges with their ground state (16 atoms, 24 k-points, spin-polarised): 16 min on 32 vCPUs (AMD EPYC).", "PBEsol+U single point, 5 runs (16 atoms, spin-polarised): from 13 s (24 k-points, light settings) to 86 s (168 k-points) on 4 vCPUs, summing to 3.0 min.", "PBEsol+U single point (16 atoms, 48 k-points, spin-polarised): 25 s on 16 vCPUs (AMD EPYC).", "PBEsol+U search for the lowest filling of the orbitals, 2 runs (16 atoms, 18 k-points, spin-polarised, light settings): 13 to 46 s each on 4 vCPUs (Intel Xeon).", "PBEsol+U relaxation (16 atoms, 48 k-points, spin-polarised, 9 steps): 3.1 min on 4 vCPUs (Intel Xeon).", "PBEsol+U single point with band energies (16 atoms, 168 k-points, bands at 85 k-points, spin-polarised): 31 s on 16 vCPUs (AMD EPYC).", "PBEsol+U single point with band energies (16 atoms, 168 k-points, bands at 4 k-points, spin-polarised): 85 s on 4 vCPUs (Intel Xeon).", "PBEsol+U DFPT Γ-point phonons, permittivity and Born charges with their ground state (16 atoms, 48 k-points, spin-polarised): 10 min on 16 vCPUs (AMD EPYC).", "Together these used 29 vCPU-hours."]}}